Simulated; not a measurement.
{"formula": "Cs2NaGdCl6", "space_group": "Fm-3m", "property": "refractive index and optical absorption", "method": {"name": "r²SCAN+rVV10 by independent particles, moved to HSE06's gap, without excitons, local fields, phonons or spin–orbit coupling", "program": "dft", "known_error": "We have no test on magnets, and in our tests on 54 other crystals with direct gaps over 1.2 eV, it missed the refractive index measured below the gap by 3% on average."}, "notes": ["In a magnet one shift for all transitions is crude, and those within an ion's own shell, which colour many such crystals, are missing. r²SCAN+rVV10 misplaces the f levels of Gd, so the transitions from or to them are unreliable.", "The onsets rest on HSE06's gap, which is too narrow in such halides, and leave out excitons, which lower a real edge and so take back part of that error. In our tests on five, that gap lay from 1.5 eV under the measured edge of absorption to 0.3 above it.", "The remaining notes are on the crystal's structure and ground state.", "The gap of a halide in r²SCAN+rVV10 is typically 25 to 35% too narrow, by our tests.", "r²SCAN+rVV10 can choose the wrong magnetic order, or give one to a crystal that really has none."], "caution": "The crystal's structure or ground state is in some doubt; see the notes after the results.", "structure": {"cell": {"a": 10.692}, "sites": [["Cs", "8c", 0.25, 0.25, 0.25], ["Na", "4a", 0, 0, 0], ["Gd", "4b", 0.5, 0.5, 0.5], ["Cl", "24e", 0.2525, 0, 0]], "relaxed_in": "r²SCAN+rVV10", "starting_structure": "a calculated one from the Materials Project"}, "values": {"refractive_index_at_long_wavelengths": 1.64, "electronic_permittivity": 2.68, "refractive_index_at_589_nm": 1.66, "abbe_number": 55, "onset_of_direct_absorption_at_1_per_μm_eV": 6.39, "onset_above_band_gap_eV": 0.07, "onset_of_direct_absorption_at_10_per_μm_eV": 7.53, "direct_absorption_at_589_nm_per_μm": 0, "efficiency_of_an_ideal_solar_cell_0.5_μm_thick_by_direct_absorption_percent": 0.0}, "ground_state": {"method": "r²SCAN+rVV10", "program": "dft", "energy_above_hull_meV_per_atom": 0, "magnetic_order": "ferromagnetic", "kind_of_order_is_decided_in_this_method": false}, "notes_on_the_results": {"notes": ["Every transition is moved up by 1.88 eV, which makes the least direct gap 6.32 eV, as in HSE06. That is also its band gap.", "The transition across r²SCAN+rVV10's least direct gap, at Γ, is forbidden or nearly so: its Kane energy 2|p|²/m is under 0.01 eV. The first transition at that point whose mean Kane energy is 1 eV or more lies 1.06 eV higher.", "Up to 13 eV, the mean ε₂, smoothed by 0.1 eV, has 5 peaks, of which the lowest in energy and the most prominent are 0.32 at 6.6 eV, 2.7 at 8.7 eV, 4.5 at 10.4 eV and 3.5 at 11.4 eV.", "The remaining notes are on the crystal's structure and ground state.", "The magnetic order is undecided, since the lowest states are too close to rank with confidence. The spins lie 7.6 Å or more apart and hardly couple, so they would be paramagnetic at all but the lowest temperatures."]}, "run_times": {"this_property": ["HSE06 single point with band energies (10 atoms, 16 k-points, bands at 2 k-points, spin-polarised): 16 s on 16 vCPUs (Intel Xeon).", "r²SCAN+rVV10 single point with independent-particle optics (10 atoms, 128 k-points, 113 bands, k·p interpolation between the k-points, spin-polarised): 89 s on 4 vCPUs (Intel Xeon).", "r²SCAN+rVV10 single point with independent-particle optics (10 atoms, 128 k-points, 1 k-point for the optics, 38 empty bands, spin-polarised): 83 s on 4 vCPUs (Intel Xeon).", "Together these used 16 vCPU-minutes."]}}